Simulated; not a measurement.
{"formula": "Ca2Ir2Al", "space_group": "Immm", "property": "Mössbauer parameters", "of": {"nucleus": "193Ir"}, "method": {"name": "r²SCAN", "program": "dft", "known_error": "These runs use's own PAW data, which differ from the ground state's."}, "notes": ["Spin–orbit coupling is left out, which can move the gradients at and beside Ir. In our tests it moved some heavy elements' by next to nothing, and Bi's in Bi₂Se₃ by over half."], "values": {"sites": {"Ir": {"isomer_shift_mm_per_s": 1.51, "quadrupole_splitting_mm_per_s": -5.39, "Vzz_1e21_V_per_m2": -34.5, "asymmetry": 0.27, "Vzz_axis": "along b (towards a neighbouring Ir)"}}}, "structure": {"cell": {"a": 3.966, "b": 5.694, "c": 9.042}, "sites": [["Ca", "4i", 0, 0, 0.2961], ["Ir", "4g", 0, 0.2717, 0], ["Al", "2b", 0, 0.5, 0.5]], "relaxed_in": "r²SCAN", "starting_structure": "a calculated one from the Open Quantum Materials Database"}, "ground_state": {"method": "r²SCAN", "program": "dft", "energy_above_hull_meV_per_atom": 0, "magnetic_order": "none"}, "notes_on_the_results": {"notes": ["The parameters are for atoms at rest. Velocities are for the γ ray of 73 keV. The splitting has the sign of eQVzz, for the ground level's tabulated quadrupole moment Q of +751 mb (Stone, IAEA, INDC(NDS)-0833, 2021).", "By Löwdin's projections in the DFT code, Ir's d orbitals hold 8.25 electrons, and dxy + dx²−y² − (dxz + dyz)/2 − dz² is +0.21, with z along the axis of Vzz. These counts move charge from anions to cations, so they compare only between sites with like neighbours, and to about 0.03 electron. A positive imbalance makes Vzz more positive, but uneven p orbitals, which aren't counted, often outweigh it.", "The isomer shift is against Ir metal, from the density at the nucleus by a straight line that is fitted to the measured shifts of 7 sites. So few sites make the known error itself unsure, and five of them are complex ions, which we calculated in salts of our own choice.", "The remaining notes are on the crystal's structure and ground state.", "Spin–orbit coupling takes the ground state's density of states at the Fermi level from 0.33 to 0.42 per eV per atom."]}, "run_times": {"this_property": ["r²SCAN single point with electric field gradients (5 atoms, 3,969 k-points): 1.7 min on 4 vCPUs (Intel Xeon).", "r²SCAN single point with electric field gradients on a coarser k-mesh as a check (5 atoms, 1,944 k-points): 52 s on 4 vCPUs (Intel Xeon).", "r²SCAN single point (5 atoms, 960 k-points): 17 s on 4 vCPUs (AMD EPYC).", "Together these used 12 vCPU-minutes."]}}